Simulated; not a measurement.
{"formula": "AuNpI6", "space_group": "C2/m", "property": "relaxed structure and formation energy", "method": {"name": "r²SCAN+rVV10", "program": "dft", "known_error": "On compounds of Pa to Cm in our tests, with or without rVV10, it missed over 50 measured formation enthalpies by 0.07 to 0.08 eV per atom and 147 volumes by 2.2% on average. Its competing phases and elements may have used any of our builds."}, "notes": ["A learned potential took the relaxation's first steps, and DFT finished it. No distortion of lower symmetry was looked for, except any that an order of spins or orbitals brings, so the crystal may be unstable against one.", "In our tests the cohesive energies of 22 transition metals missed by 0.4 eV per atom on average, and a compound carries its elements' errors in proportion.", "In our tests the cohesive energies of Th to Cm missed by up to 1 eV per atom.", "A label such as I1 counts that element's sites, in the structure's order.", "The formation energy is relative to fcc Au, α-Np and solid I₂.", "Our list of phases has no other structure of this formula, so none was compared.", "A partly filled 5f shell has several states in r²SCAN, and a calculation can end in one that is up to 0.1 eV per atom above the lowest, with another gap and another ranking of the magnetic orders.", "The moments on neptunium are the spins alone, without the orbital moment, which opposes the spin and is usually as large or larger. The real moments on neptunium, and their order, may be quite different, or they may vanish.", "Neptunium has no stable isotope, so this crystal is radioactive.", "Without a U, r²SCAN+rVV10 can turn an insulating oxide or halide with moments into a metal.", "r²SCAN+rVV10 can give a metal moments that are too large, or that the real one lacks, and can choose the wrong order."], "caution": "Some of these results are doubtful; see the notes after them.", "values": {"formation_energy_eV_per_atom": -0.666, "energy_above_hull_meV_per_atom": 71, "cohesive_energy_eV_per_atom": 2.85, "band_gap_eV": 0.0, "states_at_fermi_level_per_eV_per_atom": 0.24, "unenhanced_sommerfeld_coefficient_mJ_per_K2_per_mol_of_atoms": 0.57, "density_g_per_cm3": 6.24, "volume_Å3_per_atom": 39.77, "magnetic_order": "ferrimagnetic", "kind_of_order_is_decided_in_this_method": false, "net_moment_μB_per_formula_unit": 2.06, "formation_energy_with_spin_orbit_eV_per_atom": -0.65, "band_gap_with_spin_orbit_eV": 0.0, "states_at_fermi_level_with_spin_orbit_per_eV_per_atom": 0.25, "dimensions_of_bonding": 1, "is_polar": false, "nearest_neighbours_Å": {"Au–I": 2.8, "Np–I": 2.92}, "neighbours": {"Au": "6 I (4 at 2.80 and 2 at 3.44 Å) [AuI₄ square, angles 84 to 96°]", "Np": "6 I (2 at 2.92 and 4 at 3.03 Å) [NpI₆ octahedron, angles 87 to 93°]", "I1": "1 Np at 2.92 Å and 1 Au at 3.44 Å", "I2": "1 Au at 2.80 Å and 1 Np at 3.03 Å"}, "lowest_mixture_of_other_formulas": [{"formula": "AuI3", "space_group": "P2_1/c", "share_of_atoms": 0.5, "formation_energy_eV_per_atom": -0.049, "structure_is_by_analogy": true}, {"formula": "NpI3", "space_group": "Cmcm", "share_of_atoms": 0.5, "formation_energy_eV_per_atom": -1.425, "structure_is_from": "the Materials Project"}], "energy_above_that_mixture_meV_per_atom": 71}, "structure": {"cell": {"a": 7.506, "b": 12.301, "c": 7.587, "beta": 114.72}, "sites": [["Au", "2a", 0, 0, 0], ["Np", "2d", 0, 0.5, 0.5], ["I", "4i", 0.2727, 0, 0.7318], ["I", "8j", 0.225, 0.1688, 0.2342]], "relaxed_in": "r²SCAN+rVV10", "before_relaxation": {"source": "a calculated one from the Alexandria database", "space_group": "C2/m", "cell": {"a": 7.93, "b": 13.279, "c": 7.996, "beta": 119.68}, "sites": [["Au", "2a", 0, 0, 0], ["Np", "2d", 0, 0.5, 0.5], ["I", "4i", 0.2893, 0, 0.712], ["I", "8j", 0.2332, 0.1603, 0.2372]]}}, "notes_on_the_results": {"notes": ["The values with spin–orbit coupling rest on a further run, with no atom moved and the spins started along c. All the others leave it out. With Pa to Cm we haven't tested the coupling's effect on the formation energy against measurement, and it can differ much between functionals and between programs. The coupling's change in the states at the Fermi level is only rough, above all near a band's edge, since its tetrahedra aren't corrected for the bands' curvature. The states vary steeply with energy near the Fermi level, so their average can be far from the density at that level itself.", "The hull is built from a list of measured and predicted phases of these elements, in the same method. Most of those were relaxed by a learned potential and then loosely by DFT, which in a few left the potential's cell as it was. Where a further search of such a phase's structure and magnetic order ended lower and lowers the hull, that result counts.", "The states at the Fermi level are averaged over about 0.1 eV. Its bands overlap so little that this average may be what gives it most of them, so they and the Sommerfeld coefficient are only rough.", "Through its 6 I, Au shares edges with 2 Np, and corners with 2 Np. Through its 6 I, Np shares edges with 2 Au, and corners with 2 Au.", "The strongest bonds, judged by their lengths, form chains, and the shortest contact between those is Au–I at 3.44 Å.", "The magnetic order is undecided, since the lowest states are too close to rank with confidence.", "It has no gap, as the valence and conduction bands overlap, by at least 0.10 eV. r²SCAN puts the filled 5f levels of neptunium too high and the empty ones too low, which can close a gap, and then makes its magnetic order unreliable.", "With spin–orbit coupling it has no gap, as the valence and conduction bands, of both spins together, overlap by at least 0.11 eV. Without it there is none, as they overlap by at least 0.10 eV. The two overlaps come from different k-points, so a change in them needn't all be the coupling's."]}, "run_times": {"relaxation_and_ground_state": ["The learned potential PET-OMat, first guess at the structure, which DFT may not use (8 atoms): 8 s on 4 vCPUs (AMD EPYC).", "r²SCAN+rVV10 single point, 4 runs (8 atoms, spin-polarised): from 91 s (4×4×4 k-mesh, light settings) to 7.4 min (3×3×3 k-mesh) on 4 vCPUs (Intel Xeon), summing to 13 min.", "r²SCAN+rVV10 single point, 10 runs (spin-polarised, light settings): from 39 s (8 atoms, 4×4×4 k-mesh) to 2.6 min (32 atoms, 16 k-points) on 16 vCPUs (Intel Xeon), summing to 14 min.", "r²SCAN+rVV10 relaxation, 5 runs (spin-polarised): from 5.0 min (8 atoms, 135 k-points, 9 steps) to 7.9 min (8 atoms, 288 k-points, 6 steps) on 16 vCPUs (Intel Xeon), summing to 34 min.", "r²SCAN+rVV10 single point with band energies, 3 runs (8 atoms, 288 k-points, spin-polarised): from 1.9 min (bands at 215 k-points) to 3.3 min (bands at 25 k-points) on 16 vCPUs, summing to 7.6 min.", "r²SCAN+rVV10 single point with density of states (8 atoms, 63 k-points, 504-point k-mesh for the density of states, spin-polarised): 80 s on 16 vCPUs (Intel Xeon).", "r²SCAN+rVV10+SOC single point with density of states (8 atoms, 63 k-points, 504-point k-mesh for the density of states): 8.0 min on 16 vCPUs (Intel Xeon).", "r²SCAN+rVV10+SOC single point with band energies (8 atoms, 63 k-points, bands at 20 k-points): 4.7 min on 16 vCPUs (Intel Xeon).", "Together these used 19 vCPU-hours."]}}